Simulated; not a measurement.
{"formula": "FeCo2", "space_group": "C2/m", "property": "band gap", "method": {"name": "HSE06, without phonons or spin–orbit coupling", "program": "dft", "known_error": "In our tests HSE06 closed several narrow gaps, of up to 0.3 eV, and an optical one of 0.75 eV. A zero can also be false where the real crystal has a lower symmetry."}, "notes": ["The remaining notes are on the crystal's structure and ground state.", "r²SCAN puts the magnetic metals Cr, Fe and Co too low in energy beside many of their compounds, so one that has been made can seem unstable, most of all where that element is among its competing phases.", "r²SCAN can give a metal moments that are too large, or that the real one lacks, and can choose the wrong order."], "caution": "The crystal's structure or ground state is in some doubt; see the notes after the results.", "values": {"band_gap_eV": 0.0}, "structure": {"cell": {"a": 8.948, "b": 2.814, "c": 5.656, "beta": 108.7}, "sites": [["Fe", "4i", 0.1644, 0, 0.0857], ["Co", "4i", 0.1685, 0, 0.5846], ["Co", "4i", 0.5018, 0, 0.7496]], "relaxed_in": "r²SCAN", "starting_structure": "a calculated one from the Alexandria database"}, "ground_state": {"method": "r²SCAN", "program": "dft", "energy_above_hull_meV_per_atom": 38, "band_gap_eV": 0.0, "magnetic_order": "ferromagnetic"}, "notes_on_the_results": {"notes": ["Neither spin has a gap at the Fermi level in HSE06.", "The remaining notes are on the crystal's structure and ground state.", "Another structure of this formula, one from Alexandria in space group P4/mmm, lies 27 meV per atom below the crystal."]}, "run_times": {"this_property": ["HSE06 single point with band energies (6 atoms, 225 k-points, bands at 16 k-points, spin-polarised): 67 s on 16 vCPUs (Intel Xeon).", "HSE06 single point (6 atoms, 225 k-points, spin-polarised): 63 s on 16 vCPUs (Intel Xeon).", "Together these used 35 vCPU-minutes."]}}